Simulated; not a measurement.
{"formula": "TbDyAg2O4", "space_group": "P-3m1", "property": "band gap", "method": {"name": "HSE06, without phonons or spin–orbit coupling", "program": "our DFT code", "known_error": "In our tests on 80 compounds of Cu or Ag, HSE06 missed the measured gap by 0.35 eV on average, and was usually too narrow."}, "notes": ["HSE06's band edges were sought on its k-mesh, at points where the ground state's bands lie at or near their edges, and where its own levels pointed to a narrower gap. So a place that symmetry doesn't fix is usually taken from those bands, and is only rough.", "Real 4f levels can lie within the gap, and absorb light below it.", "Coordinates of k are in the reciprocal axes of the conventional cell.", "The remaining notes are on the crystal's structure and ground state.", "Tb and Dy are calculated as trivalent, with their 4f electrons held in the core, so those moments and levels are left out. Their PAW files are pslibrary's, regenerated with an added f projector that was set by agreement with VASP."], "values": {"band_gap_eV": 3.78, "gap_type": "indirect", "valence_top_at": "near k = (0.43, 0.14, 0)", "conduction_bottom_at": "Γ", "least_direct_gap_eV": 4.24, "least_direct_gap_at": "Γ"}, "structure": {"cell": {"a": 3.516, "c": 12.411}, "sites": [["Ag", "2d", "1/3", "2/3", 0.2507], ["Tb", "1a", 0, 0, 0], ["Dy", "1b", 0, 0, 0.5], ["O", "2d", "1/3", "2/3", 0.085], ["O", "2d", "1/3", "2/3", 0.4164]], "relaxed_in": "r²SCAN", "starting_structure": "a calculated one from the Open Quantum Materials Database"}, "ground_state": {"method": "r²SCAN", "program": "our DFT code", "energy_above_hull_meV_per_atom": 3, "band_gap_eV": 2.83, "magnetic_order_without_4f_moments": "none"}, "notes_on_the_results": {"notes": ["The remaining notes are on the crystal's structure and ground state.", "Tb's filled 4f level can really lie above the anions' bands, and narrow the gap greatly. Tb₂O₃'s measured optical gap is 3.8 eV (quoted by Gillen et al., arXiv:1208.0503), while in our test HSE06 gave 5.1 with Tb's 4f shell frozen."]}, "run_times": {"this_property": ["Our DFT code, HSE06 single point with band energies (8 atoms, 98 k-points, bands at 5 k-points): 93 s on 16 vCPUs (Intel Xeon)."]}}